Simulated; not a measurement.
{"step": "CH2CCCCH2* → CH2CC* + CH2C*", "face": "CsCl-type RuSi(110)", "about": "Part of a network of reactions for the thermal atomic layer deposition of RuSi on itself. The slab was cut from the crystal at rev-vdW-DF2's lattice (a = 2.931 Å), and is 6.3 Å thick, with its lowest 50% of atoms held and Ru and Si outermost. In rev-vdW-DF2 it had the lowest surface energy of 8 endings of 5 low-index faces that aren't polar, each in its smallest cell, at chemical potentials midway between those of the film's equilibria with its two neighbouring solids. In rev-vdW-DF2's tests of this slab with Cl, CO and an adatom, a finer k-mesh than the energies' moved an energy of adsorption by up to 0.03 eV (1.5%), a wider cell (where the site was the same) by 0.02 eV (1.1%), and more held layers by 0.04 eV (2.2%), where the percentages are of those energies' mean size. The film is taken to be this form of the crystal, though it may grow in another, or be amorphous.", "method": "Plane-wave PAW DFT in our DFT code. rev-vdW-DF2 made the structures and vibrations, from starts that learned potentials proposed, and r²SCAN+rVV10, optB88-vdW and RPBE are single points on those structures. optB88-vdW is close kin to rev-vdW-DF2, so their agreement shows little, and RPBE has no dispersion, so it binds large fragments too weakly. A star marks what is adsorbed. Each fragment is alone in its cell on a clean face, where a film that grows is crowded and rough. Energies are electronic, with no zero-point energy unless they say so. The slab is Ru32Si32, with its lowest 32 atoms held, in a cell of 0.97 nm² by 22.5 Å, with a dipole correction. Its k-mesh is 2×2 shifted for structures and 3×3 for energies, which are extrapolated from a Gaussian smearing of 0.2 eV. Each energy had a search for lower electronic states. rev-vdW-DF2's also tested for a magnet, and the other methods have spin only where it found one. Wavenumbers are with the slab held still, so by the reduced mass the stretch of a bond to one of its atoms is too low, by up to about half where that atom is much the lighter. Reactants and products are each at their lowest found, and apart, from runs that aren't among those timed here. Free molecules and solids were relaxed in rev-vdW-DF2 too, in cells and meshes of their own, and each method has one cutoff for them and the slab. Atoms count as bonded within 1.22 times the sum of their covalent radii plus 0.1 Å, and hollows of different stacking aren't told apart.", "search": "The learned potential PET-MAD began 18 scans and 40 guesses with the bonds half made, and refined the lowest, which it also tried at 24 other places. Another learned potential climbed from 32 copies of the lowest tops. DFT tried 4 of the lowest paths, and a lower one may exist. Moves between sites and conformers are taken to be faster than the step. One calculator jumped between all these structures, which is the likely cause of any warning on its trajectory's energy.", "known_errors": ["Against 15 barriers of small molecules on Ru, Rh, Ir and NiAl, derived from measurements (three are those of functionals that match molecular beams, one of them RPBE), the mean absolute error was 0.41 eV (46% of the mean size) in rev-vdW-DF2, 0.50 (55%) in r²SCAN+rVV10, 0.35 (39%) in optB88-vdW and 0.16 (18%) in RPBE. On average rev-vdW-DF2 put the 7 from the gas 0.56 eV (77%) too low, the 5 splittings on the surface 0.29 eV (31%) too low and the 3 recombinations 0.28 eV (22%) too high. In rev-vdW-DF2, 29 differences between them of over 0.2 eV (0.87 on average) were 58% off, and 86% had the right sign. So rev-vdW-DF2 missed our pass mark (0.2 eV and 25%, with differences under 50% off and 85% right in sign). RPBE met it. Trends between faces are barely tested. No measured case had a halogen, a precursor or a large ligand, or was on Mo or a silicide.", "A random 162 steps were searched again on PET-MAD alone, about three times as hard and from another seed. In rev-vdW-DF2 its top was over 0.1 eV lower (about 14% of a typical barrier) in 24, and that much higher in 11. Only 10 of the lower ones were converged saddles that lead to the products, and those were at most 0.5 eV lower.", "As a test of the program alone, VASP made r²SCAN+rVV10 single points on the same structures for 1099 steps of smaller fragments without spin. Its barriers differed from our DFT code's by a mean 0.004 eV (0.6% of their mean size), and by at most 0.03."], "outcome": "The top is a saddle that was converged on DFT's forces, with a negative curvature along its mode. DFT relaxations from its two sides gave the structures before and after it. Those could stop at 0.05 eV/Å, so either may be a shelf and no true minimum.", "top_above_the_reactants_eV": {"rev-vdW-DF2": 0.8, "r²SCAN+rVV10": 0.91, "optB88-vdW": 0.74, "RPBE": 0.67, "range": "0.24 eV, 31% of their mean size (0.17 eV without RPBE)"}, "top_above_the_free_molecule_eV": {"rev-vdW-DF2": -1.7, "r²SCAN+rVV10": -1.87, "optB88-vdW": -1.55, "RPBE": -0.25, "range": "1.62 eV, 121% of their mean size (0.32 eV without RPBE)", "signs": "agree"}, "reaction_energy_eV": {"rev-vdW-DF2": -0.22, "r²SCAN+rVV10": -0.19, "optB88-vdW": -0.29, "RPBE": -0.34, "range": "0.15 eV, 58% of their mean size (0.10 eV without RPBE)", "signs": "agree"}, "rates": {"about": "By transition-state theory, at kT/h over the highest in free energy of the top and the two sides, with no tunnelling, diffusion or count of equivalent paths. Where two fragments meet, a constant is per site, and is to be multiplied by both coverages. The adsorbate's atoms vibrate harmonically on a rigid slab, with imaginary modes and those under 50 cm⁻¹ raised to that, which understates the entropy of what is loosely bound.", "°C": [200, 300, 400], "forward": {"rev-vdW-DF2_zero_point_change_to_the_top_eV": -0.06, "rev-vdW-DF2_prefactor_over_the_top_at_300_°C_per_s": "2.3e+13", "log10_rate_constant_per_s": {"rev-vdW-DF2": [5.4, 6.8, 7.9], "r²SCAN+rVV10": [4.2, 5.9, 7.0], "optB88-vdW": [6.0, 7.4, 8.3], "RPBE": [6.8, 8.0, 8.9], "range": [2.6, 2.1, 1.9], "range_without_RPBE": [1.8, 1.5, 1.3]}}, "backward": {"rev-vdW-DF2_zero_point_change_to_the_top_eV": -0.03, "rev-vdW-DF2_prefactor_over_the_top_at_300_°C_per_s": "8.1e+12", "log10_rate_constant_per_s": {"rev-vdW-DF2": [2.4, 4.2, 5.6], "r²SCAN+rVV10": [1.5, 3.5, 5.0], "optB88-vdW": [2.2, 4.1, 5.5], "RPBE": [2.5, 4.3, 5.6], "range": [1.0, 0.8, 0.6], "range_without_RPBE": [0.9, 0.7, 0.6]}}, "from_the_gas": {"about": "Of an ideal gas that is trapped at every collision, and then either leaves or takes this step, on 15 sites a nm².", "collisions_per_site_and_s_at_10_Pa": [10000.0, 9200.0, 8500.0], "log10_chance_per_collision": {"rev-vdW-DF2": [0.0, 0.0, 0.0], "r²SCAN+rVV10": [0.0, 0.0, 0.0], "optB88-vdW": [0.0, 0.0, 0.0], "RPBE": [-3.5, -3.8, -4.0], "range": [3.5, 3.8, 4.0], "range_without_RPBE": [0.0, 0.0, 0.0]}}}, "in_rev-vdW-DF2": {"apart": {"CH2CCCCH2*": "C to 1 Ru (×3); C to 1 Ru and 1 Si; C to 2 Ru and 1 Si", "CH2C*": "C to 2 Ru and 1 Si; C to 1 Ru", "CH2CC*": "C to 2 Ru and 1 Si; C to 1 Ru"}, "along_the_path": {"before": {"eV_against_the_top_on_the_structures_mesh": -0.36, "parting_C4–C5_Å": 1.46, "bonded": "C to 1 Ru (×2); C to 1 Ru and 1 Si (×2)"}, "top": {"eV_against_the_top_on_the_structures_mesh": 0.0, "parting_C4–C5_Å": 1.82, "bonded": "C to 1 Ru (×2); C to 2 Ru and 1 Si (×2)"}, "after": {"eV_against_the_top_on_the_structures_mesh": -1.08, "parting_C4–C5_Å": 2.82, "bonded": "C to 1 Ru (×2); C to 2 Ru and 1 Si (×2)"}}, "at_the_top": {"bonds_to_the_slab_Å": {"C1–Ru(s)": [2.37], "C4–Si(s)": [1.88], "C4–Ru(s)": [2.09, 2.49], "C5–Si(s)": [1.88], "C5–Ru(s)": [2.08, 2.51], "C6–Ru(s)": [2.22]}, "own_bonds_Å": {"C1–H2": 1.1, "C1–H3": 1.09, "C1–C4": 1.42, "C4–C5": 1.82, "C5–C6": 1.41, "C6–C7": 1.33, "C7–H8": 1.09, "C7–H9": 1.09}, "bader_charge_e": -1.83, "bader_charges_e": {"C1": -0.12, "H2": 0.04, "H3": 0.04, "C4": -0.84, "C5": -0.8, "C6": -0.24, "C7": -0.0, "H8": 0.04, "H9": 0.04}, "work_function_eV": {"clean": 5.14, "with_it": 4.75}, "d_band_centre_of_the_bonded_atoms_when_clean_eV": -1.33, "largest_move_of_a_slab_atom_Å": 0.28, "wavenumbers_cm-1": "450i 78 151 202 217 317 323 379 431 515 537 581 682 701 823 874 996 1027 1030 1225 1393 1428 1644 2993 3022 3073 3125", "structure_Å": "C1 0.00 0.00 2.07; H2 -0.94 -0.25 2.58; H3 0.90 -0.29 2.62; C4 0.04 1.12 1.20; C5 1.09 2.60 1.20; C6 2.23 2.98 1.93; C7 2.70 3.00 3.18; H8 3.71 3.31 3.41; H9 2.04 2.73 4.01; Ru(s) -0.21 -1.02 -0.05; Si(s) -1.37 1.51 0.03; Ru(s) 1.59 1.15 -0.20; Si(s) 0.27 3.83 0.03; Ru(s) 3.03 3.58 -0.05"}}, "notes": ["No barrier was sought between the gas and its adsorbed state."], "run_times": ["a search for a fragment's poses with the learned potential PET-MAD (73 atoms): 581 s on 16 vCPUs (Intel Xeon).", "a search for a step's saddles with the learned potential PET-MAD (73 atoms): 292 s on 16 vCPUs (AMD EPYC).", "rev-vdW-DF2 search for a saddle and its ends in our DFT code, with the learned potential PET-MAD choosing the steps, 2 runs (73 atoms): 213 to 656 s each on 16 vCPUs (AMD EPYC).", "rev-vdW-DF2 relaxation of a slab in our DFT code (64 atoms): 22 s on 16 vCPUs (AMD EPYC).", "rev-vdW-DF2 single point on a slab in our DFT code, with a search for lower electronic states, 3 runs (64 to 73 atoms): 13 to 192 s each on 16 vCPUs (AMD EPYC).", "r²SCAN+rVV10 single point on a slab in our DFT code, with a search for lower electronic states, 2 runs (64 to 73 atoms): 57 to 157 s each on 16 vCPUs (AMD EPYC).", "optB88-vdW single point on a slab in our DFT code, with a search for lower electronic states, 2 runs (64 to 73 atoms): 25 to 39 s each on 16 vCPUs (AMD EPYC).", "RPBE single point on a slab in our DFT code, with a search for lower electronic states, 2 runs (64 to 73 atoms): 15 to 123 s each on 16 vCPUs (AMD EPYC, Intel Xeon).", "searches for saddles and their ends with a learned potential, and not DFT (73 atoms): 7 s on one shared H100.", "rev-vdW-DF2 force constants of an adsorbate by finite differences in our DFT code, 2 runs (73 atoms): 213 to 313 s each on 16 vCPUs (AMD EPYC)."]}